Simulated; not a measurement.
{"film": "amorphous In–Zn oxide (In:Zn = 1:1)", "defect": "one added H", "method": "Plane-wave PAW DFT in VASP 6.6.1, with the potentials In_d, Ga_d_GW, Zn, O and H, at 450 eV, in a periodic amorphous cell of about 72 metal atoms, made self-consistent at the one k-point (¼, ¼, ¼). Each run begins with a rough one in PBEsol, which in a charged cell gives a BRMIX warning, as it starts from neutral atoms. Every run is a single point at a structure that r²SCAN relaxed in our DFT code, in a cell that a learned potential had quenched. A defect's structure is a minimum from a search about one site. It needn't be the lowest there, nor its charge the stable one. The cell has one defect for about 100 O, and a uniform background cancels any charge. Its O are matched to the perfect film's by the least movement, which also names any vacant site, and a distance from the defect is from the nearest of that site and its H. r²SCAN and LAK are meta-GGAs, and HSE06 is a screened hybrid. A shift is a core electron's binding energy, as XPS sees it, less its element's mean in the perfect cell. An initial-state shift has no hole, and is that of the depth of r²SCAN's 1s level, for the metals too. A shift with the hole comes from the cost in total energy of taking an electron from one atom's O 1s, In 3d, Ga 2p or Zn 2p shell and out of the cell, while the valence electrons relax, without spin, and the atoms and the other core electrons are held. That cost less the 1s level's depth is set against its mean over eight O, or two atoms of that metal, drawn at random from the perfect cell, and the difference is added to the initial-state shift. A defect's cell is aligned with the perfect one on the levels of the half of the atoms that lie furthest from the defect. The atoms described are any hydroxyl's O, the nearest metal to any H on metal and, where electrons are trapped, the nearby metal or pair of metals whose spheres gain most s electrons in r²SCAN. Beside an H, those must also match the metals that hold the electrons in our DFT code. If that leaves no O or no metal, the most changed one is added, which is that within 4 Å whose 1s level the defect moves most, up or down. In, Ga and Zn count as bonded to O within 2.65, 2.35 and 2.5 Å, and to H within 2.45, 2.2 and 2.25, and H to O within 1.3.", "film's_making": "The film is modelled by 7 cubic, periodic and stoichiometric cells of 162 atoms, with no surface and no hydrogen of their own. A learned potential cooled each from a melt, at 10 K/ps from 1,900 to 700 K, at no pressure. 5 more of this film's cells were dropped for beginning to crystallise. r²SCAN relaxed the cells to zero pressure, though a cube keeps a shear stress of about 1 GPa, and aged them: it put a vacancy (neutral, and +2) or a proton at each O, or a hydride beside each metal atom, relaxed, undid that and relaxed again, and kept any form that was over 0.04 eV lower with no O–O or metal–metal bond. A wider search can still find lower ones. A sputtered or ALD film isn't made so, and its structure may differ.", "known_errors": "An initial-state shift can have the wrong sign beside a defect: in our first 450 or so defects, r²SCAN's hole added 0.4 to 1.0 eV at a hydroxyl, and took 0.3 to 1.0 eV from a metal with trapped electrons, 0.2 ± 0.1 from a hydride's metal and 0.1 ± 0.2 from an O beside a vacancy. Beside a charged defect that was alone, with no free carriers, the shifts would be roughly 0.2 eV higher for each positive charge and lower for each negative one, which can be 100% of them, and that isn't added. The few drawn atoms leave the zero of the shifts with a hole unsure by about 0.04 eV, or 8% of a shift of 0.5 eV. In five defects' cells, a cutoff of 600 eV or four k-points moved r²SCAN's shifts by at most 0.01 eV, or 2% of their mean size. Between gases, such shifts were within about 5% of those of PySCF with all electrons, though each metal had only two or three gases. No larger cell was tried, and no second code has repeated a film.", "lab_check": "Against hydroxyls' measured O 1s shifts in eight crystalline hydroxides and oxyhydroxides, r²SCAN's were 14% (0.16 eV) off on average, mostly too small, which passes our bar of 25%. LAK's and HSE06's were 12% off. In amorphous InGaZnO₄, ZnGa₂O₄ and ZnAl₂O₄, seven separations of O 1s from a metal's line, less the same in that metal's own oxide, were 92% (0.23 eV) off in r²SCAN, which misses that bar, though the sources themselves scatter by 0.1 to 0.3 eV. The shifts of metal–metal bonds in GaSe and InSe had the right sign and were 33% too small, but are too few for a test. No shift at a vacancy or a hydride was checked.", "series": "XPS shifts: added H atoms in amorphous In–Zn oxide (In:Zn = 1:1)", "cell": {"name": "cell 1, site 76", "atoms_with_no_defect": "In36 Zn36 O90", "side_Å": 12.82, "film's_density_g/cm³": 6.32}, "charge": "+1", "hydrogen_is": "a hydroxyl", "atoms_within_4_Å_of_the_defect_or_described_below,_by_their_numbers_in_this_cell,_xyz_in_Å": "H 162: 0.00 0.00 0.00; O 96: -0.52 0.29 0.77; O 126: -0.69 -2.10 -0.57; O 76: 2.20 0.60 0.48; Zn 53: -1.93 1.52 -0.09; O 86: 1.01 -0.65 -2.18; In 1: -0.94 -1.78 1.63; In 12: 0.82 2.04 1.42; Zn 67: -1.16 -0.93 -2.18; Zn 39: 2.61 -0.79 -0.97; O 109: -2.16 0.73 -1.82; Zn 65: 2.27 -0.73 1.84; O 90: -0.67 3.08 0.06; O 106: 0.85 -1.66 2.80; O 131: 2.64 -2.26 0.24; In 11: 1.02 -3.33 -0.53; O 72: 1.74 2.75 -1.39; In 0: 1.79 1.19 -2.85; O 93: -2.29 -0.55 2.88; O 123: -0.89 2.54 2.77; O 137: 1.49 1.21 3.45", "about_this_form": ["The film doesn't go back once this defect is undone, so its changes include a lasting rearrangement."], "atoms": [{"line": "O 1s of atom 96", "is": "a hydroxyl's O", "neighbours_(and_how_many_O_each_metal_has)": "Zn at 2.06 Å (4 O), In at 2.28 Å (6 O), In at 2.29 Å (6 O); H at 0.972 Å", "from_the_defect_Å": 0.97, "in_the_perfect_film": "Zn at 2.01 Å (4 O), Zn at 2.05 Å (4 O), In at 2.18 Å (6 O), In at 2.19 Å (6 O)", "moved_from_there_Å": 0.15, "initial-state_shift_in_r²SCAN_eV": 0.92, "of_which_the_change_from_the_perfect_film_eV": 1.16, "shift_with_the_hole_eV": {"r²SCAN": 1.71, "LAK": 1.86, "HSE06": 1.72}}, {"line": "In 3d of atom 1", "is": "the most changed metal within 4 Å", "neighbours": "O at 2.14, 2.15, 2.21, 2.24, 2.28 and 2.31 Å; nearest metal Zn at 3.14 Å", "from_the_defect_Å": 2.59, "in_the_perfect_film": "O at 2.13, 2.17, 2.18, 2.21, 2.21 and 2.50 Å; nearest metal Zn at 3.15 Å", "moved_from_there_Å": 0.18, "initial-state_shift_in_r²SCAN_eV": 0.34, "of_which_the_change_from_the_perfect_film_eV": 0.13, "shift_with_the_hole_eV": {"r²SCAN": 0.4, "LAK": 0.43, "HSE06": 0.4}}], "other_atoms_within_4_Å": {"columns": "the atom (and its neighbours), its distance from the defect in Å, its initial-state shift in r²SCAN, and the change in that from the perfect film, in eV", "rows": ["O 126 (In3Zn) 2.28 0.07 -0.04", "O 76 (In2Zn2) 2.33 -0.07 0.04", "Zn 53 (4 O) 2.46 0.19 0.12", "O 86 (InZn3) 2.49 0.02 -0.24", "In 12 (6 O) 2.61 0.23 0.10", "Zn 67 (5 O, was 4 O) 2.64 0.13 0.07", "Zn 39 (4 O) 2.90 0.30 -0.01", "O 109 (Zn4) 2.92 0.38 0.00", "Zn 65 (4 O) 3.01 0.07 -0.03", "O 90 (In3Zn) 3.15 0.09 0.09", "O 106 (In2Zn2) 3.37 0.36 -0.02", "O 131 (InZn3) 3.49 0.35 -0.04", "In 11 (5 O) 3.52 -0.01 0.04", "O 72 (In3Zn) 3.54 -0.38 -0.03", "In 0 (6 O) 3.56 -0.22 -0.01", "O 93 (In3Zn) 3.72 0.20 0.05", "O 123 (In3Zn) 3.86 -0.13 0.04", "O 137 (InZn3) 3.95 0.07 0.02"]}, "initial-state_shifts_in_r²SCAN_of_the_cell's_89_O_other_than_a_hydroxyl's": {"mean_change_from_the_perfect_film_of_the_11_within_4_Å_eV": -0.01, "greatest_eV": {"here": 0.58, "at_the_same_sites_in_the_perfect_film": 0.59}, "number_over_+0.8_eV": {"here": 0, "at_the_same_sites_in_the_perfect_film": 0}}, "rough_addition_to_the_shifts_beside_the_defect_if_it_were_alone,_with_no_background_or_free_carriers,_as_a_point_charge_in_the_film's_calculated_static_permittivity_eV": 0.18, "mean_seconds_for_one_hole_on_16_vCPUs,_with_the_last_two_starting_from_r²SCAN's_orbitals": {"the start in PBEsol": 164, "r²SCAN": 354, "LAK": 313, "HSE06": 1934}, "run_times": ["r²SCAN ground state, with core levels and field gradients, in VASP, 2 runs (162 to 163 atoms): 546 to 856 s each on 16 vCPUs (AMD EPYC, Intel Xeon).", "single points with a core hole in r²SCAN, then LAK, then HSE06, in VASP, 2 runs (163 atoms): 2,438 to 3,094 s each on 16 vCPUs (AMD EPYC).", "LAK ground state, with core levels and field gradients, in VASP (163 atoms): 889 s on 16 vCPUs (AMD EPYC).", "HSE06 ground state, with core levels and field gradients, in VASP (163 atoms): 2,339 s on 16 vCPUs (AMD EPYC)."]}